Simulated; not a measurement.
{"formula": "Co3NbO8", "space_group": "Cc", "property": "a calculation that gave no result", "of": {"calculation": "magnetocrystalline anisotropy", "settings": {"functional": "r2SCAN", "self-consistent": false}}, "method": {"name": "magnetocrystalline anisotropy, for the crystal as relaxed in r²SCAN+U (U = 2.3 eV on Co)", "program": "dft"}, "notes": ["The remaining notes are on the crystal's structure and ground state.", "In our tests on oxides, the gap in r²SCAN with a U missed measured ones by 0.5 eV on average, and was about as often too wide as too narrow.", "r²SCAN+U can choose the wrong magnetic order, or give one to a crystal that really has none."], "structure": {"cell": {"a": 5.659, "b": 9.698, "c": 9.093, "beta": 90.23}, "sites": [["Co", "4a", 0, 0.087, 0], ["Co", "4a", 0.0051, 0.4129, 0.5001], ["Co", "4a", 0.2516, 0.1656, 0.5022], ["Nb", "4a", 0.2451, 0.337, 0.7834], ["O", "4a", 0.0057, 0.0781, 0.3878], ["O", "4a", 0.0333, 0.2542, 0.6194], ["O", "4a", 0.2491, 0.1661, 0.8884], ["O", "4a", 0.2515, 0.3274, 0.3965], ["O", "4a", 0.2537, 0.0001, 0.5994], ["O", "4a", 0.2595, 0.481, 0.6147], ["O", "4a", 0.4788, 0.2575, 0.6152], ["O", "4a", 0.496, 0.0799, 0.3845]], "relaxed_in": "r²SCAN+U (U = 2.3 eV on Co)", "starting_structure": "a calculated one from the Materials Project"}, "ground_state": {"method": "r²SCAN+U", "program": "dft", "energy_above_hull_meV_per_atom": 164, "magnetic_order": "antiferromagnetic"}, "notes_on_the_results": {"notes": ["The anisotropy is not settled, since the spins' response to spin–orbit coupling comes out unstable. An unstable response may be the method's fault, or the calculated collinear order may be no minimum."]}, "run_times": {"this_calculation": ["r²SCAN single point with force-theorem magnetic anisotropy, stopped by an error, 3 runs (24 atoms, 45 k-points, spin-polarised): 1.9 to 2.8 min each on 16 vCPUs (AMD EPYC), summing to 6.5 min."]}}